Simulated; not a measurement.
{"formula": "Dy2O3", "space_group": "R-3c", "property": "relaxed structure and formation energy", "method": {"name": "r²SCAN", "program": "our DFT code", "known_error": "On compounds of trivalent lanthanides with 4f in the core in our tests, it missed measured volumes by 1.5% and five formation enthalpies by 0.1 eV per atom on average. Its competing phases and elements may have used any of our builds. Put on one zero, their energies agreed within 0.13 meV per atom in nine of ten, but about one magnetic run in fifty ended in another state."}, "notes": ["A learned potential took the relaxation's first steps, and DFT finished it. No distortion of lower symmetry was looked for, except any that an order of spins or orbitals brings, so the crystal may be unstable against one.", "The hull is built from a list of measured and predicted phases of these elements, in the same method. Most of those were relaxed by a learned potential and then loosely by DFT, which in a few left the potential's cell as it was.", "Dy is calculated as trivalent, with its 4f electrons held in the core, so their moment and levels are left out. Its PAW file is pslibrary's, regenerated with an added f projector that was set by agreement with VASP.", "Holding 4f in the core leaves false steps in formation energy from one lanthanide to the next. In our tests against measurement, and relative to La₂O₃, the sesquioxides in plain r²SCAN are bound too weakly by 0.4 eV for each Pr, 0.25 for Nd and 0.1 for Sm, and too strongly by up to 0.1 for Tb to Er and 0.2 for Tm. Gd's and Lu's, with 4f in the valence, are 0.15 and 0.2 too weak on that scale. The steps are smaller in alloys. The energy above the hull mostly cancels these steps. A frozen 4f shell overstates the lanthanides' contraction. In our r²SCAN tests against measured cells, insulators' volumes were typically 2% too large with Pr or Nd and 1 to 2% too small with Dy to Tm, against 0.5% too large with Y, La or Lu.", "The gap in r²SCAN is usually too narrow, but the 4f levels that are left out, above all Pr's and Tb's, can really lie inside a wide gap, and make the real one narrower still."], "structure": {"cell": {"a": 5.78, "c": 15.031}, "sites": [["Dy", "12c", 0, 0, 0.1415], ["O", "18e", 0.2919, 0, 0.25]], "relaxed_in": "r²SCAN", "before_relaxation": {"source": "a calculated one from the Open Quantum Materials Database", "space_group": "R-3c", "cell": {"a": 5.782, "c": 15.004}, "sites": [["Dy", "12c", 0, 0, 0.1411], ["O", "18e", 0.292, 0, 0.25]]}}, "values": {"formation_energy_eV_per_atom": -3.862, "energy_above_hull_meV_per_atom": 50, "band_gap_eV": 4.83, "gap_is_direct": false, "least_direct_gap_eV": 5.04, "density_g_per_cm3": 8.55, "volume_Å3_per_atom": 14.5, "magnetic_order_without_4f_moments": "none", "dimensions_of_bonding": 3, "is_polar": false, "nearest_neighbours_Å": {"Dy–O": 2.23}, "neighbours": {"Dy": "6 O (3 at 2.23 and 3 at 2.35 Å) [DyO₆ octahedron, angles 77 to 106°]", "O": "4 Dy (2 at 2.23 and 2 at 2.35 Å)"}, "shortest_distances_of_other_pairs_Å": {"Dy–Dy": 3.26}, "lowest_mixture_of_other_formulas": [{"formula": "Dy7O12", "space_group": "R-3", "share_of_atoms": 0.95, "formation_energy_eV_per_atom": -3.471, "structure_is_by_analogy": true}, {"formula": "Dy", "share_of_atoms": 0.05}], "energy_above_that_mixture_meV_per_atom": -564}, "measured": ["Measured on Dy2O3 (Ia-3): band gap 5.0 eV.", "Measured on Dy2O3 (Ia-3): band gap 4.8 eV.", "Measured on Dy2O3 (Ia-3): band gap 4.9 eV.", "Measured on Dy2O3 (Ia-3): density 8.16 g/cm³.", "Measured on Dy2O3 (Ia-3): density 8300 kg/m³.", "Measured on Dy2O3 (Ia-3): formation enthalpy -1863.1 kJ/mol (298 K).", "Measured on Dy2O3 (Ia-3): volume 15.01 Å³/atom (diffraction)."], "notes_on_the_results": {"notes": ["Through its 6 O, Dy shares a face with 1 Dy, edges with 3 Dy, and corners with 9 Dy (Dy–O–Dy 115 to 131°).", "The formation energy is relative to hcp Dy (taken without spin, though weak 5d moments would lower that metal by about 20 meV per atom in r²SCAN with 4f frozen) and O₂ molecules.", "The crystal lies 50 meV per atom above another structure of this formula, one from the Materials Project in space group Ia-3. That structure has a formation energy of −3.911 eV per atom and 14.9 Å³ per atom, and is listed with 40 atoms in its primitive cell. On its own mesh of k-points, that structure's gap is 4.5 eV in r²SCAN. The Materials Project or the COD lists a sample in that space group.", "No moments survive from a start with parallel spins.", "The band gap is indirect, from a point near k = (0, 0.55, 0.52) to Γ. The least direct gap lies at Γ. Here k is in the reciprocal axes of the conventional cell."]}, "run_times": {"relaxation_and_ground_state": ["The learned potential PET-OMat, first guess at the structure, which DFT may not use (10 atoms): 11 s on 4 vCPUs (AMD EPYC).", "Our DFT code, r²SCAN single point, 2 runs (10 atoms): 8 s (4×4×4 k-mesh, spin-polarised) and 8 s (320 k-points) on 4 vCPUs (AMD EPYC).", "Our DFT code, r²SCAN relaxation (10 atoms, 4×4×4 k-mesh, 5 steps): 9 s on 4 vCPUs (AMD EPYC).", "Our DFT code, r²SCAN single point with band energies, 3 runs (10 atoms, 4×4×4 k-mesh): from 7 s (bands at 11 k-points) to 11 s (bands at 61 k-points) on 4 vCPUs (AMD EPYC), summing to 26 s.", "Together these used 4.1 vCPU-minutes."]}}